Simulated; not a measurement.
{"formula": "CoSb2O6", "space_group": "P4_2/mnm", "property": "the elastic constants, and the bulk, shear and Young's moduli, in HSE06", "method": {"name": "small strains in HSE06, starting from the crystal as relaxed in HSE06", "program": "dft", "run_in": "HSE06", "as_run": ["The DFT code strained the relaxed crystal in HSE06. Its stresses aren't corrected for its coarse k-mesh, since we make no such correction for a magnetic insulator."], "in_general": "The crystal is relaxed in HSE06, with D3 dispersion if its ground state is in HSE06+D3 or has layers, chains or molecules, and strained slightly along each independent direction, in its magnetic order. Each cell's atoms are relaxed on a coarse k-mesh, and r²SCAN's change of stress on a fine one corrects for that, except in magnetic, correlated or nearly gapless insulators. The moduli are Hill's means at 0 K. The DFT code relaxes the crystal and each strained cell's atoms, and gives the stresses. Our own scripts combine them and fit the constants."}, "notes": ["The DFT code strained the relaxed crystal in HSE06. Its stresses aren't corrected for its coarse k-mesh, since we make no such correction for a magnetic insulator."], "structure": {"cell": {"a": 4.667, "c": 9.282}, "sites": [["Co", "2a", 0, 0, 0], ["Sb", "4e", 0, 0, 0.3321], ["O", "4f", 0.3115, 0.3115, 0], ["O", "8j", 0.3008, 0.3008, 0.3261]], "relaxed_in": "HSE06", "starting_structure": "a measured one from the Crystallography Open Database"}, "values": {"bulk_modulus_in_HSE06_in_GPa": 201, "shear_modulus_in_HSE06_in_GPa": 102, "Young's_modulus_in_HSE06_in_GPa": 262}, "notes_on_the_results": {"notes": ["Elastic constants in GPa (atoms relaxed under strains of about 1%, x along a and y in the plane of a and b, averaged over magnetic domains): C₁₁ = 261, C₁₂ = 163, C₁₃ = 141, C₃₃ = 433, C₄₄ = 98.2, C₆₆ = 194.", "A polycrystal, by Hill's mean: bulk modulus 201 GPa, shear modulus 102 GPa, Young's modulus 262 GPa, Poisson's ratio 0.28."]}, "run_times": {"this_calculation": ["HSE06 relaxation in a fixed cell for the elastic constants, 7 runs (36 atoms, 12 k-points, spin-polarised): from 1.7 min (2 steps) to 3.8 min (5 steps) on 16 vCPUs (Intel Xeon), summing to 20 min."]}}